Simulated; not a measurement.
{"series": "Ions by the loss of OiPr from MCl3(OiPr), in the gas", "what_changes": "the central atom, M", "about": "These values are gathered from the members' own records, and the series may have further members that aren't given here. A pair of members is compared in the methods that have both. The methods disagree on it if two put it in opposite orders, each by more than any stated margin, and it's otherwise too close to tell if one is within that margin. Signs are counted likewise. A percentage is null where the mean size is within the margin. Agreement between methods doesn't show that they're right.", "quantities": [{"quantity": "the threshold at 0 K of dissociative attachment, with the electron on what is lost, in eV", "methods_and_checks": ["A threshold is the least energy that an electron has to bring for the parts at rest, with no barrier or resonance calculated, and a negative one means that the step gives out energy. Single points in PySCF, in a triple-zeta basis with diffuse functions (quadruple zeta for CCSD(T)), on ωB97X-D3(BJ) structures, with a shared spin–orbit shift and, unless the value is vertical, zero-point energy. A member may never have been made. Each ion has the lowest form that any start reached. Other isomers weren't searched for, and may lie lower. Thresholds of attachment aren't checked against measurements."], "members": [{"member": "e⁻ + TiCl3(OiPr) → TiCl3 + OiPr⁻", "ωB97M-V": 2.23, "PBE0-D3(BJ)": 2.39, "r²SCAN-D4": 2.62, "B2GP-PLYP-D3(BJ)": 2.67}, {"member": "e⁻ + ZrCl3(OiPr) → ZrCl3 + OiPr⁻", "ωB97M-V": 3.34, "PBE0-D3(BJ)": 3.33, "r²SCAN-D4": 3.28, "B2GP-PLYP-D3(BJ)": 3.48}, {"member": "e⁻ + HfCl3(OiPr) → HfCl3 + OiPr⁻", "ωB97M-V": 3.74, "PBE0-D3(BJ)": 3.68, "r²SCAN-D4": 3.63, "B2GP-PLYP-D3(BJ)": 3.84}, {"member": "e⁻ + TaCl3(OiPr) → TaCl3 + OiPr⁻", "note": "The methods disagree on the spin of TaCl3: the triplet is lower in PBE0-D3(BJ), by up to 0.03 eV. The relaxed TaCl3 is taken as the singlet in every method. In ωB97M-V, TaCl3 is a mixture of spins (⟨S²⟩ is 0.43, against 0.00 for a pure singlet), and no energy is corrected for that.", "ωB97M-V": 2.82, "PBE0-D3(BJ)": 2.95, "r²SCAN-D4": 2.9, "B2GP-PLYP-D3(BJ)": 3.02}, {"member": "e⁻ + MoCl3(OiPr) → MoCl3 + OiPr⁻", "ωB97M-V": 1.62, "PBE0-D3(BJ)": 1.71, "r²SCAN-D4": 1.82, "B2GP-PLYP-D3(BJ)": 1.85}, {"member": "e⁻ + SiCl3(OiPr) → SiCl3 + OiPr⁻", "ωB97M-V": 3.42, "PBE0-D3(BJ)": 3.19, "r²SCAN-D4": 3.1, "B2GP-PLYP-D3(BJ)": 3.36, "CCSD(T)": 3.41}, {"member": "e⁻ + GeCl3(OiPr) → GeCl3 + OiPr⁻", "ωB97M-V": 1.96, "PBE0-D3(BJ)": 1.88, "r²SCAN-D4": 1.78, "B2GP-PLYP-D3(BJ)": 2.05}, {"member": "e⁻ + SnCl3(OiPr) → SnCl3 + OiPr⁻", "ωB97M-V": 1.42, "PBE0-D3(BJ)": 1.33, "r²SCAN-D4": 1.25, "B2GP-PLYP-D3(BJ)": 1.45}], "agreement": {"margin": 0.05, "all methods": {"on_each_member's_sign": {"agree": 8, "disagree": 0}, "on_each_pair's_order": {"agree": 26, "disagree": 1, "too_close_to_tell": 1}}, "PBE0-D3(BJ) against ωB97M-V": {"on_each_member's_sign": {"agree": 8, "disagree": 0}, "on_each_pair's_order": {"agree": 27, "disagree": 1}, "mean_difference": -0.0112, "mean_absolute_difference_as_percent_of_the_mean_size": 4.1, "mean_absolute_difference_in_changes_between_members_as_percent_of_their_mean_size": 14.6}, "r²SCAN-D4 against ωB97M-V": {"on_each_member's_sign": {"agree": 8, "disagree": 0}, "on_each_pair's_order": {"agree": 26, "disagree": 1, "too_close_to_tell": 1}, "mean_difference": -0.0212, "mean_absolute_difference_as_percent_of_the_mean_size": 7.3, "mean_absolute_difference_in_changes_between_members_as_percent_of_their_mean_size": 25.6}, "B2GP-PLYP-D3(BJ) against ωB97M-V": {"on_each_member's_sign": {"agree": 8, "disagree": 0}, "on_each_pair's_order": {"agree": 27, "disagree": 1}, "mean_difference": 0.146, "mean_absolute_difference_as_percent_of_the_mean_size": 6.3, "mean_absolute_difference_in_changes_between_members_as_percent_of_their_mean_size": 16.2}}}, {"quantity": "the threshold at 0 K of dissociative ionisation, in eV", "methods_and_checks": ["A threshold is the least energy that an electron has to bring for the parts at rest, with no barrier or resonance calculated, and a negative one means that the step gives out energy. Single points in PySCF, in a triple-zeta basis with diffuse functions (quadruple zeta for CCSD(T)), on ωB97X-D3(BJ) structures, with a shared spin–orbit shift and, unless the value is vertical, zero-point energy. A member may never have been made. Each ion has the lowest form that any start reached. Other isomers weren't searched for, and may lie lower. The check that follows covers only the members that are marked as within it. On 16 measured thresholds of dissociative ionisation (of halomethanes, three hydrides and three carbonyls), ωB97M-V is off by a mean of 0.25 eV (2.1%), which passes the limit of 3% that was set beforehand, as do its trends."], "members": [{"member": "e⁻ + TiCl3(OiPr) → TiCl3⁺ + OiPr + 2 e⁻", "ωB97M-V": 13.13, "PBE0-D3(BJ)": 13.0, "r²SCAN-D4": 12.96, "B2GP-PLYP-D3(BJ)": 13.21}, {"member": "e⁻ + ZrCl3(OiPr) → ZrCl3⁺ + OiPr + 2 e⁻", "ωB97M-V": 12.95, "PBE0-D3(BJ)": 12.77, "r²SCAN-D4": 12.72, "B2GP-PLYP-D3(BJ)": 13.08}, {"member": "e⁻ + HfCl3(OiPr) → HfCl3⁺ + OiPr + 2 e⁻", "ωB97M-V": 13.24, "PBE0-D3(BJ)": 13.05, "r²SCAN-D4": 13.08, "B2GP-PLYP-D3(BJ)": 13.37}, {"member": "e⁻ + TaCl3(OiPr) → TaCl3⁺ + OiPr + 2 e⁻", "ωB97M-V": 12.24, "PBE0-D3(BJ)": 12.09, "r²SCAN-D4": 12.06, "B2GP-PLYP-D3(BJ)": 12.3}, {"member": "e⁻ + MoCl3(OiPr) → MoCl3⁺ + OiPr + 2 e⁻", "ωB97M-V": 12.45, "PBE0-D3(BJ)": 12.31, "r²SCAN-D4": 12.26, "B2GP-PLYP-D3(BJ)": 12.49}, {"member": "e⁻ + SiCl3(OiPr) → SiCl3⁺ + OiPr + 2 e⁻", "ωB97M-V": 12.9, "PBE0-D3(BJ)": 12.78, "r²SCAN-D4": 12.75, "B2GP-PLYP-D3(BJ)": 12.97, "CCSD(T)": 13.07}, {"member": "e⁻ + GeCl3(OiPr) → GeCl3⁺ + OiPr + 2 e⁻", "ωB97M-V": 12.17, "PBE0-D3(BJ)": 12.04, "r²SCAN-D4": 12.05, "B2GP-PLYP-D3(BJ)": 12.29}, {"member": "e⁻ + SnCl3(OiPr) → SnCl3⁺ + OiPr + 2 e⁻", "ωB97M-V": 11.82, "PBE0-D3(BJ)": 11.65, "r²SCAN-D4": 11.69, "B2GP-PLYP-D3(BJ)": 11.9}], "agreement": {"margin": 0.05, "all methods": {"on_each_member's_sign": {"agree": 8, "disagree": 0}, "on_each_pair's_order": {"agree": 25, "disagree": 0, "too_close_to_tell": 3}}, "PBE0-D3(BJ) against ωB97M-V": {"on_each_member's_sign": {"agree": 8, "disagree": 0}, "on_each_pair's_order": {"agree": 25, "disagree": 0, "too_close_to_tell": 3}, "mean_difference": -0.151, "mean_absolute_difference_as_percent_of_the_mean_size": 1.2, "mean_absolute_difference_in_changes_between_members_as_percent_of_their_mean_size": 5.0}, "r²SCAN-D4 against ωB97M-V": {"on_each_member's_sign": {"agree": 8, "disagree": 0}, "on_each_pair's_order": {"agree": 26, "disagree": 0, "too_close_to_tell": 2}, "mean_difference": -0.166, "mean_absolute_difference_as_percent_of_the_mean_size": 1.3, "mean_absolute_difference_in_changes_between_members_as_percent_of_their_mean_size": 6.8}, "B2GP-PLYP-D3(BJ) against ωB97M-V": {"on_each_member's_sign": {"agree": 8, "disagree": 0}, "on_each_pair's_order": {"agree": 26, "disagree": 0, "too_close_to_tell": 2}, "mean_difference": 0.0888, "mean_absolute_difference_as_percent_of_the_mean_size": 0.7, "mean_absolute_difference_in_changes_between_members_as_percent_of_their_mean_size": 6.5}}}, {"quantity": "the threshold at 0 K of dissociative attachment, with the electron on what remains, in eV", "methods_and_checks": ["A threshold is the least energy that an electron has to bring for the parts at rest, with no barrier or resonance calculated, and a negative one means that the step gives out energy. Single points in PySCF, in a triple-zeta basis with diffuse functions (quadruple zeta for CCSD(T)), on ωB97X-D3(BJ) structures, with a shared spin–orbit shift and, unless the value is vertical, zero-point energy. A member may never have been made. Each ion has the lowest form that any start reached. Other isomers weren't searched for, and may lie lower. Thresholds of attachment aren't checked against measurements."], "members": [{"member": "e⁻ + TiCl3(OiPr) → TiCl3⁻ + OiPr", "ωB97M-V": 1.77, "PBE0-D3(BJ)": 1.98, "r²SCAN-D4": 2.46, "B2GP-PLYP-D3(BJ)": 2.45}, {"member": "e⁻ + ZrCl3(OiPr) → ZrCl3⁻ + OiPr", "note": "The methods disagree on the spin of ZrCl3⁻: the triplet is lower in PBE0-D3(BJ), by up to 0.02 eV. The relaxed ZrCl3⁻ is taken as the singlet in every method. In the reference determinant of B2GP-PLYP-D3(BJ), ZrCl3⁻ is a mixture of spins (⟨S²⟩ is 0.62, against 0.00 for a pure singlet), which makes B2GP-PLYP-D3(BJ) less sure.", "ωB97M-V": 3.64, "PBE0-D3(BJ)": 3.67, "r²SCAN-D4": 3.66, "B2GP-PLYP-D3(BJ)": 3.96}, {"member": "e⁻ + HfCl3(OiPr) → HfCl3⁻ + OiPr", "ωB97M-V": 4.12, "PBE0-D3(BJ)": 4.11, "r²SCAN-D4": 4.2, "B2GP-PLYP-D3(BJ)": 4.28}, {"member": "e⁻ + TaCl3(OiPr) → TaCl3⁻ + OiPr", "note": "The doublet of TaCl3⁻ lies too close to its quartet to be sure of its spin.", "ωB97M-V": 3.27, "PBE0-D3(BJ)": 3.16, "r²SCAN-D4": 3.29, "B2GP-PLYP-D3(BJ)": 3.56}, {"member": "e⁻ + MoCl3(OiPr) → MoCl3⁻ + OiPr", "ωB97M-V": 0.82, "PBE0-D3(BJ)": 0.94, "r²SCAN-D4": 1.18, "B2GP-PLYP-D3(BJ)": 1.24}, {"member": "e⁻ + SiCl3(OiPr) → SiCl3⁻ + OiPr", "ωB97M-V": 2.12, "PBE0-D3(BJ)": 2.03, "r²SCAN-D4": 2.08, "B2GP-PLYP-D3(BJ)": 2.29, "CCSD(T)": 2.32}, {"member": "e⁻ + GeCl3(OiPr) → GeCl3⁻ + OiPr", "ωB97M-V": -0.19, "PBE0-D3(BJ)": -0.23, "r²SCAN-D4": -0.26, "B2GP-PLYP-D3(BJ)": 0.02}, {"member": "e⁻ + SnCl3(OiPr) → SnCl3⁻ + OiPr", "ωB97M-V": -0.94, "PBE0-D3(BJ)": -1.03, "r²SCAN-D4": -1.06, "B2GP-PLYP-D3(BJ)": -0.9}], "agreement": {"margin": 0.05, "all methods": {"on_each_member's_sign": {"agree": 7, "disagree": 0, "too_close_to_tell": 1}, "on_each_pair's_order": {"agree": 27, "disagree": 1}}, "PBE0-D3(BJ) against ωB97M-V": {"on_each_member's_sign": {"agree": 8, "disagree": 0}, "on_each_pair's_order": {"agree": 27, "disagree": 0, "too_close_to_tell": 1}, "mean_difference": 0.0025, "mean_absolute_difference_as_percent_of_the_mean_size": 4.1, "mean_absolute_difference_in_changes_between_members_as_percent_of_their_mean_size": 5.9}, "r²SCAN-D4 against ωB97M-V": {"on_each_member's_sign": {"agree": 8, "disagree": 0}, "on_each_pair's_order": {"agree": 27, "disagree": 1}, "mean_difference": 0.117, "mean_absolute_difference_as_percent_of_the_mean_size": 8.3, "mean_absolute_difference_in_changes_between_members_as_percent_of_their_mean_size": 13.1}, "B2GP-PLYP-D3(BJ) against ωB97M-V": {"on_each_member's_sign": {"agree": 7, "disagree": 0, "too_close_to_tell": 1}, "on_each_pair's_order": {"agree": 27, "disagree": 1}, "mean_difference": 0.286, "mean_absolute_difference_as_percent_of_the_mean_size": 13.6, "mean_absolute_difference_in_changes_between_members_as_percent_of_their_mean_size": 10.1}}}]}